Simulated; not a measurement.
{"formula": "Zr2As2SeS", "space_group": "Imm2", "property": "orbital make-up of the electronic states", "method": {"name": "r²SCAN, with Löwdin's projections of the states", "program": "our DFT code", "known_error": "In our tests on 61 crystals, our DFT code and VASP agreed within 0.05 eV on a centre and 1 point on a share nine times in ten, but another choice of orbitals often changes a share by 10 to 60% of itself, and typically moves a centre by 0.1 eV, or by 0.3 for an early metal's d and 0.7 for a metal's p."}, "notes": ["Our DFT code projects the states on free atoms' orbitals, made orthogonal by Löwdin's method, and our own script averages over energy, so counts and shares are approximate.", "A shell's centre is the mean energy of the middle 80% of its filled states, over all its element's atoms, and its marks are the means around their 10% and 90% points. Its count includes its share of the bonds, so a formally empty shell has one too.", "Energies are from the Fermi level, and states are counted down to −17 eV. A shell may have gaps between its marks, so its centre is a mean and needn't be a level. Weight in a distant band can pull a mark far out, and the centre too.", "Densities of states are of both spins, and are converged to about 5%, except beside narrow peaks and in dips. Those at the Fermi level are averaged over about 0.1 eV, so beside a steep edge they take in its tail.", "The rest of the states lies in shells that aren't named, such as most elements' outer s, or in no orbital, as between the atoms. Most metals' empty p shells aren't projected on, so their neighbours' counts and shares take in part of that weight.", "These states are calculated without spin–orbit coupling, which would split Se 4p."], "values": {"filled_shells": {"Zr 4d": {"electrons_per_atom": 2.9, "centre_eV": null, "lower_mark_eV": null, "upper_mark_eV": -0.8}, "As 4s": {"electrons_per_atom": 1.6, "centre_eV": -10.77, "lower_mark_eV": -12.6, "upper_mark_eV": -6.2}, "As 4p": {"electrons_per_atom": 3.5, "centre_eV": -2.86, "lower_mark_eV": null, "upper_mark_eV": -0.8}, "Se 4p": {"electrons_per_atom": 4.5, "centre_eV": -3.19, "lower_mark_eV": -5.1, "upper_mark_eV": -1.3}, "S 3p": {"electrons_per_atom": 4.6, "centre_eV": -3.24, "lower_mark_eV": -5.1, "upper_mark_eV": -1.4}}, "states_at_the_fermi_level_per_eV_per_atom": 0.16, "mean_states_per_eV_per_atom_in_ranges_from_the_fermi_level": {"−1.5 to 0 eV": 0.5, "−0.3 to 0 eV": 0.2, "0 to 0.3 eV": 0.13, "0 to 1.5 eV": 0.15}, "shares_at_the_fermi_level_percent": {"Zr 4d": 54, "As 4p": 29, "Se 4p": 7, "S 3p": 6, "As 4s": 1, "the rest": 3}, "states_at_the_fermi_level_per_eV_per_atom_of_its_element": {"Zr 4d": 0.26, "As 4s": 0.004, "As 4p": 0.14, "Se 4p": 0.062, "S 3p": 0.056}}, "structure": {"cell": {"a": 3.665, "b": 5.178, "c": 12.664}, "sites": [["Zr", "2a", 0, 0, 0], ["Zr", "2a", 0, 0, 0.2705], ["As", "4d", 0, 0.2371, 0.6337], ["Se", "2b", 0, 0.5, 0.3436], ["S", "2b", 0, 0.5, 0.9204]], "relaxed_in": "r²SCAN", "starting_structure": "a calculated one from the Open Quantum Materials Database"}, "ground_state": {"method": "r²SCAN", "program": "our DFT code", "energy_above_hull_meV_per_atom": 12, "magnetic_order": "none"}, "notes_on_the_results": {"notes": ["Part of Zr 4d lies far down, among the s bands, which pull its lower mark down to −8.9 eV, and can pull its centre too, which comes out at −2.89 eV, so neither is given as a value.", "Part of As 4p lies far down, among the s bands, which pull its lower mark down to −6.9 eV, so that isn't given as a value.", "Within 1.5 eV of the Fermi level the density of states, per eV and atom and averaged over about 0.1 eV, is highest (0.98) at −1.25 eV. Within 1.5 eV of the Fermi level it is lowest (0.11) at +0.55 eV."]}, "run_times": {"this_property": ["Our DFT code, r²SCAN single point with density of states (6 atoms, 10×10×10 k-mesh, 19×19×19 k-mesh for the density of states): 54 s on 16 vCPUs (AMD EPYC)."]}}